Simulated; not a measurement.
{"formula": "Nb6RhIr", "space_group": "Pm-3", "property": "Mössbauer parameters", "of": {"nucleus": "193Ir"}, "method": {"name": "r²SCAN", "program": "dft", "known_error": "In our tests its isomer shifts missed 7 measured ones by 0.12 mm/s on average, of a range of 2.5, but none was in an alloy."}, "notes": ["The parameters are for atoms at rest. They are calculated with harder PAW data than usual. Velocities are for the γ ray of 73 keV.", "The isomer shift is against Ir metal, from the density at the nucleus by a straight line that is fitted to the measured shifts of 7 sites. So few sites make the known error itself unsure, and five of them are complex ions, which we calculated in salts of our own choice.", "The values leave out spin–orbit coupling."], "values": {"sites": {"Ir": {"isomer_shift_mm_per_s": 1.69, "quadrupole_splitting_mm_per_s": 0}}}, "structure": {"cell": {"a": 5.149}, "sites": [["Nb", "6f", 0.2504, 0, 0.5], ["Rh", "1a", 0, 0, 0], ["Ir", "1b", 0.5, 0.5, 0.5]], "relaxed_in": "r²SCAN", "starting_structure": "a calculated one from the Open Quantum Materials Database"}, "ground_state": {"method": "r²SCAN", "program": "dft", "energy_above_hull_meV_per_atom": 0, "magnetic_order": "none"}, "notes_on_the_results": {"notes": ["By Löwdin's projections, Ir's d orbitals hold 7.80 electrons. These counts move charge from anions to cations, so they compare only between sites with like neighbours, and to about 0.03 electron."]}, "run_times": {"this_property": ["r²SCAN single point with electric field gradients (8 atoms, 2,662 k-points, 800 eV cutoff): 23 s on 16 vCPUs (AMD EPYC).", "r²SCAN single point with electric field gradients (8 atoms, 1,372 k-points, 800 eV cutoff): 40 s on 4 vCPUs (AMD EPYC).", "r²SCAN single point (8 atoms, 686 k-points): 13 s on 4 vCPUs (AMD EPYC).", "Together these used 9.7 vCPU-minutes."]}}